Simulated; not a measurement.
{"formula": "FeZn15", "space_group": "P-6m2", "property": "magnetic moments under pressure", "method": {"name": "r²SCAN, from cells of slightly less and more volume with the shape and atoms relaxed, at 0 K", "program": "dft", "known_error": "In our tests of r²SCAN on three strongly magnetic metals, the net moment's fall with pressure was within 12% of the measured one in two of them, but three times too small in YFe₂, and in 29 crystals whose d ln m/d ln V was 1 or more, another meta-GGA found no magnetic order in half, and typically differed by a factor of two in the rest."}, "notes": ["The remaining notes are on the crystal's structure and ground state.", "r²SCAN puts the magnetic metals Cr, Fe and Co too low in energy beside many of their compounds, so one that has been made can seem unstable, most of all where that element is among its competing phases.", "r²SCAN can give a metal moments that are too large, or that the real one lacks, and can choose the wrong order."], "structure": {"cell": {"a": 5.451, "c": 8.604}, "sites": [["Fe", "1a", 0, 0, 0], ["Zn", "1b", 0, 0, 0.5], ["Zn", "2h", "1/3", "2/3", 0.2534], ["Zn", "3j", 0.4994, 0.5006, 0], ["Zn", "3k", 0.5014, 0.4986, 0.5], ["Zn", "6n", 0.8361, 0.1639, 0.2467]], "relaxed_in": "r²SCAN", "starting_structure": "a calculated one from the Alexandria database"}, "values": {"log_moment_slope_with_log_volume": 0.79, "hydrostatic_bulk_modulus_GPa": 98.2}, "ground_state": {"method": "r²SCAN", "program": "dft", "energy_above_hull_meV_per_atom": 20, "magnetic_order": "antiferromagnetic"}, "notes_on_the_results": {"notes": ["With 2% less and more volume (steps of 0.02 in ln V), and the shape and atoms relaxed, in the same magnetic order, the pressure changes by +2.06 and −1.86 GPa, which is a bulk modulus of 98.2 GPa. Each 1% of volume changes a by 0.36% and c by 0.28%.", "The integral of the spin density's size, which is 0.22 μB per atom, changes by −1.63% when squeezed and by +1.54% when stretched, so d ln m/d ln V is 0.79."]}, "run_times": {"this_property": ["r²SCAN relaxation in a fixed cell, 7 runs (32 atoms, 243 k-points, spin-polarised): from 54 s (2 steps) to 1.7 min (3 steps) on 16 vCPUs, summing to 8.2 min."]}}